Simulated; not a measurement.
{"formula": "Y2In3Al3", "space_group": "Pmmm", "property": "electric field gradients and quadrupole couplings", "method": {"name": "r²SCAN", "program": "dft", "known_error": "In our tests on 74 crystals, 83 quadrupole couplings of various elements lay typically 10% from the measured ones, and within 25% four times in five, though small ones can be far off."}, "notes": ["The gradients are for atoms at rest. Vzz is the tensor's principal value of largest size. A coupling is the size of eQVzz/h, for the isotope's tabulated quadrupole moment Q (Stone, IAEA, INDC(NDS)-0833, 2021). A site's number counts its element's sites in the structure's order.", "Spin–orbit coupling is left out, which can move the gradients at and beside In. In our tests it moved some heavy elements' by next to nothing, and Bi's in Bi₂Se₃ by over half.", "At Y, In1 and In2, a coarser mesh of k-points may change the gradient by up to a quarter, or by 0.04 × 10²¹ V/m² where it is small."], "values": {"sites": {"Y": {"Vzz_1e21_V_per_m2": -0.53, "asymmetry": 0.78}, "In1": {"Vzz_1e21_V_per_m2": 11.0, "asymmetry": 0.26, "isotope": "115In", "quadrupole_coupling_size_MHz": 204, "highest_NQR_line_MHz": 33.9}, "In2": {"Vzz_1e21_V_per_m2": 11.1, "asymmetry": 0.05, "isotope": "115In", "quadrupole_coupling_size_MHz": 207, "highest_NQR_line_MHz": 34.5}, "Al1": {"Vzz_1e21_V_per_m2": 2.29, "asymmetry": 0.05, "Vzz_axis": "along b", "isotope": "27Al", "quadrupole_coupling_size_MHz": 8.13, "highest_NQR_line_MHz": 2.44}, "Al2": {"Vzz_1e21_V_per_m2": 2.35, "asymmetry": 0.13, "Vzz_axis": "along b", "isotope": "27Al", "quadrupole_coupling_size_MHz": 8.32, "highest_NQR_line_MHz": 2.49}, "Al3": {"Vzz_1e21_V_per_m2": 2.3, "asymmetry": 0.01, "Vzz_axis": "along a", "isotope": "27Al", "quadrupole_coupling_size_MHz": 8.14, "highest_NQR_line_MHz": 2.44}}}, "structure": {"cell": {"a": 4.438, "b": 4.462, "c": 8.804}, "sites": [["Y", "2q", 0, 0, 0.2561], ["In", "1e", 0, 0.5, 0], ["In", "2t", 0.5, 0.5, 0.262], ["Al", "1b", 0.5, 0, 0], ["Al", "1d", 0.5, 0, 0.5], ["Al", "1g", 0, 0.5, 0.5]], "relaxed_in": "r²SCAN", "starting_structure": "a calculated one from the Alexandria database"}, "ground_state": {"method": "r²SCAN", "program": "dft", "energy_above_hull_meV_per_atom": 61, "magnetic_order": "none"}, "notes_on_the_results": {"notes": ["By Löwdin's projections, Al1's p orbital along the axis of Vzz holds 0.56 electrons, and the two across it 0.72 each on average; Al2's p orbital along the axis of Vzz holds 0.58 electrons, and the two across it 0.74 each on average; Al3's p orbital along the axis of Vzz holds 0.58 electrons, and the two across it 0.75 each on average. These counts move charge from anions to cations, so they compare only between sites with like neighbours, and to about 0.03 electron. In our tests an imbalance of under 0.2 electron followed the gradient poorly."]}, "run_times": {"this_property": ["r²SCAN single point with electric field gradients, 2 runs (8 atoms): 8 s (1,000 k-points) and 15 s (2,352 k-points) on 16 vCPUs (AMD EPYC).", "r²SCAN single point (8 atoms, 540 k-points): 22 s on 4 vCPUs (AMD EPYC).", "Together these used 7.6 vCPU-minutes."]}}